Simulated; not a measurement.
{"formula": "Y4ZrCu5", "space_group": "P4/mmm", "property": "a calculation that gave no result", "of": {"calculation": "magnetocrystalline anisotropy", "settings": {"functional": "r2SCAN", "self-consistent": false}}, "method": {"name": "magnetocrystalline anisotropy, for the crystal as relaxed in r²SCAN", "program": "dft"}, "caution": "The crystal's structure or ground state is in some doubt; see the notes after the results.", "structure": {"cell": {"a": 3.417, "c": 17.169}, "sites": [["Y", "2g", 0, 0, 0.1941], ["Y", "2g", 0, 0, 0.398], ["Zr", "1a", 0, 0, 0], ["Cu", "1d", 0.5, 0.5, 0.5], ["Cu", "2h", 0.5, 0.5, 0.0828], ["Cu", "2h", 0.5, 0.5, 0.2964]], "relaxed_in": "r²SCAN", "starting_structure": "a calculated one from the Alexandria database"}, "ground_state": {"method": "r²SCAN", "program": "dft", "energy_above_hull_meV_per_atom": 39, "magnetic_order": "ferromagnetic", "kind_of_order_is_decided_in_this_method": false}, "notes_on_the_results": {"notes": ["The anisotropy is not settled, since the spins' response to spin–orbit coupling could not be solved.", "The remaining notes are on the crystal's structure and ground state.", "The magnetic order is undecided, since the lowest states are too close to rank with confidence. DFT often gives a metal weak moments that the real one lacks, so this one's may not be real."]}, "run_times": {"this_calculation": ["r²SCAN single point with force-theorem magnetic anisotropy, stopped by an error (10 atoms, 363 k-points, spin-polarised): 45 s on 16 vCPUs (AMD EPYC)."]}}